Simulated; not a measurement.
{"formula": "NiIr3Zn4", "space_group": "I4/mmm", "property": "optical response and colour of a metal", "method": {"name": "r²SCAN", "program": "dft", "known_error": "In our tests on 21 metals, its reflectance near 633 nm missed the measured one by 4 percentage points in the median, but by 19 to 28 in copper, TiN and AuAl₂, and in an earlier test by 38 in VN."}, "notes": ["The spectrum is that of independent particles, without local fields or spin–orbit coupling. The free electrons' damping isn't calculated, but taken as 0.1 eV. The transitions between bands are smeared by 0.1 eV, and their lifetimes, which would smooth peaks and dips, are left out.", "A reflectance is a flat surface's at normal incidence, and the colour is that of its mirror reflection in daylight. They and ε are means over polarisations. The film is free-standing and has that mean ε, and the sunlight is AM1.5G. The sphere is far smaller than the wavelength, and a value for a range is a mean over photon energy.", "The lowest plasmon is taken as the first energy at which ε₁ rises through zero with an ε₂ under 2, or under 5 if that zero is sharp. The strongest peak of energy loss can lie far higher. Over 8 eV ε₁ often grazes zero, so the plasmon can be many eV wide, and another zero could have counted. Its energy hasn't been tested against measurement."], "values": {"unscreened_plasma_energy_of_free_electrons_eV": 6.22, "least_unscreened_plasma_energy_over_polarisations_eV": 5.55, "polarisation_of_plasmon_and_onset": "across c", "lowest_plasmon_eV": 19.64, "interband_onset_eV": null, "reflectance_percent": {"450 nm": 50, "550 nm": 52, "633 nm": 54, "650 nm": 55}, "permittivity_at_633_nm": {"ε1": -3.4, "ε2": 15}, "interband_ε2": {"0.5 eV": 60, "0.75 eV": 33, "1 eV": 20, "1.25 eV": 16, "1.5 eV": 14, "2 eV": 14, "3 eV": 12, "5 eV": 5.4}, "plasmonic_quality_−ε1/ε2_at_633_nm": 0.23, "colour_CIELAB": {"L*": 77, "a*": 0, "b*": 2, "C*": 2}, "sunlight_absorbed_by_an_opaque_piece_percent": 36, "daylight_through_a_10_nm_film_percent": 29, "width_of_hyperbolic_range_eV": 0.0, "absorption_of_a_small_sphere_in_water_um2_per_um3": {"400 to 700 nm": 19, "700 to 1350 nm": 6.2}, "mean_interband_ε2_from_800_to_2500_nm": 25}, "structure": {"cell": {"a": 4.207, "c": 11.867}, "sites": [["Ni", "2a", 0, 0, 0], ["Ir", "2b", 0, 0, 0.5], ["Ir", "4e", 0, 0, 0.2503], ["Zn", "8g", 0, 0.5, 0.1225]], "relaxed_in": "r²SCAN", "starting_structure": "a calculated one from the Alexandria database"}, "ground_state": {"method": "r²SCAN", "program": "dft", "energy_above_hull_meV_per_atom": 38, "magnetic_order": "none"}, "notes_on_the_results": {"notes": ["The free electrons' plasma energy is 6.22 eV (6.5 across c and 5.6 along c). The plasmon is given for light polarised across c, where the crystal conducts best. That polarisation's ε₁ first rises through zero at 4.57 eV, but with an ε₂ of 5.8 that is too damped to count as a plasmon. The lowest zero that is sharp, or has little loss, is the plasmon at 19.64 eV.", "Up to 8 eV, the mean ε₂ of the transitions between bands has a local peak of 7.8 at 6.0 eV. For light polarised across c, the ε₂ of the transitions between bands is already over 1 at 0.3 eV, the lowest energy that is looked at, so no onset is given. A clear window, in which it stays under 1 just above the plasmon, is looked for only where the plasmon lies under 5 eV.", "At 633 nm, depending on the polarisation, it reflects 55% across c and 51% along c, a contrast of 5 points by the unrounded values.", "Between 0.5 and 5 eV, a small sphere of it in water absorbs with its most prominent peak at 4.41 eV, where its cross-section for each volume is 61 μm² per μm³ and ε is −0.47 + 6.0i for the polarisation that absorbs most. The sphere's plasmon needs ε₁ near −3.5 and a small ε₂.", "From 6.07 eV to 6.69 eV, ε₁ is negative for one polarisation and positive for another, and that is the widest of several such stretches. But to count as hyperbolic it has to be larger in size than ε₂ in both, and no such range is 0.05 eV wide. Within that stretch it comes nearest at 6.36 eV, where ε is 1.8 + 6.6i across c and −0.95 + 6.6i along c."]}, "run_times": {"this_property": ["r²SCAN single point with independent-particle optics (8 atoms, 576 k-points, 114 bands, k·p interpolation between the k-points): 88 s on 4 vCPUs (AMD EPYC)."]}}